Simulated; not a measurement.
{"formula": "CuGaO2", "space_group": "R-3m", "property": "point defect", "of": {"defect": "Mg on Ga's site"}, "method": {"name": "HSE06 supercell at one k-point, with the atoms held where r²SCAN left them after a search in PBEsol, and corrected for its size", "program": "VASP 6.6.1, with our DFT code for the band gap and the permittivities, and pydefect 0.10.1 for the correction", "known_error": "Only two deep acceptors' levels were checked, which were 0.06 and 0.13 eV deeper than measured."}, "notes": ["Charges from +1 to −1 were calculated, in a supercell of 80 atoms whose images lie 10.3 Å apart. There, at one mean-value k-point, away from Γ, VASP relaxed six defect structures with PBEsol, and then, with r²SCAN, the best at each charge that the defect held. A relaxation stops, often at its first step in the second functional, once it is predicted to gain under 4 meV more in the first or 8 meV in the second, and that gain is counted. One that runs out of steps may have up to 50 meV left. The size correction (after Kumagai and Oba) uses a static permittivity of 6.9 to 11.3 by axis.", "Only the nearest neighbours are listed, so longer bonds may be left out.", "The remaining notes are on the crystal's structure and ground state.", "r²SCAN puts Cu's and Ag's filled d levels too high, so such a compound's gap is typically 0.8 to 1.5 eV too narrow, and can close."], "caution": "Some of these results are doubtful; see the notes after them.", "structure": {"cell": {"a": 2.966, "c": 17.149}, "sites": [["Cu", "3a", 0, 0, 0], ["Ga", "3b", 0, 0, 0.5], ["O", "6c", 0, 0, 0.1079]], "relaxed_in": "r²SCAN", "starting_structure": "a calculated one from the Materials Project"}, "values": {"host_band_gap_eV": 2.45, "stable_charges": [0, -1], "transition_levels": [{"charges": "0/-1", "above_valence_band_eV": null, "below_conduction_band_eV": null}]}, "ground_state": {"method": "r²SCAN", "program": "our DFT code", "energy_above_hull_meV_per_atom": 0, "magnetic_order": "none"}, "notes_on_the_results": {"notes": ["VASP then ran HSE06 on two of the defect's structures and on the perfect cell, with the atoms held. Those are the states that were stable in r²SCAN or might become so, and the hybrid hasn't tested any other charge. The valence-band top is the perfect cell's highest level, moved by r²SCAN's step from its k-point to the true top, and the gap of 2.5 eV is HSE06's by our DFT code.", "A carrier is widely spread in the hybrid. In so small a cell its exchange with itself and the size correction then make its level too deep, so that isn't settled. In our tests such acceptors came out 0.15 to 0.35 eV deeper than measured.", "As the Fermi level rises through the gap, the defect's charge goes from 0 to −1. (0/−1) isn't settled, and came out 0.34 eV above the valence-band top and 2.11 eV below the conduction-band bottom. No positive state was found to be stable in the gap.", "Counting from the valence-band top, the study from r²SCAN's energies, in the same gap, has (0/−1) not settled.", "At a charge of −1, it has 6 O at 2.05 Å, where Ga had 6 O at 1.99 Å. At a charge of 0, with one unpaired electron and 55% of the atoms' spin on five Cu, it has 6 O at 2.04 Å, where Ga had 6 O at 1.99 Å.", "At a charge of 0 a carrier has a wide orbital, which in so small a cell gains up to 0.15 eV too much by exchange with itself, so it may be bound that much less.", "HSE06 often makes so wide a gap too narrow, by a few tenths of an eV or, in the widest, by over 2 eV, so levels may lie further from one edge or both than is given, and one just inside the true gap may be missed."]}, "run_times": {"this_property": ["Our DFT code, r²SCAN single point (4 atoms, 256 k-points): 2 s on 4 vCPUs (AMD EPYC).", "Our DFT code, HSE06 single point with band energies (4 atoms, 432 k-points, bands at 2 k-points): 19 s on 16 vCPUs (AMD EPYC).", "Our DFT code, r²SCAN single point with band energies (4 atoms, 400 k-points, bands at 4 k-points): 3 s on 4 vCPUs (AMD EPYC).", "Our DFT code, r²SCAN DFPT Γ-point phonons, permittivity and Born charges with their ground state (4 atoms, 432 k-points, further k-points of its own for the field's response): 21 s on 4 vCPUs (AMD EPYC).", "pydefect, finite-size charge corrections, 6 runs: 2 to 4 s each on 4 vCPUs, summing to 17 s.", "Its runs, timed or not, include those on the perfect crystal, and the semilocal search for the defect's structures."]}}